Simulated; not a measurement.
{"formula": "ZrAg2", "space_group": "Cmcm", "property": "altermagnetism and spin splitting", "method": {"name": "r²SCAN", "program": "dft", "known_error": "Its classing of a given order agreed with a second analysis for all 137 antiferromagnets in our tests, so it is as sure as the calculated order and structure."}, "notes": ["The remaining notes are on the crystal's structure and ground state.", "r²SCAN can give a metal moments that are too large, or that the real one lacks, and can choose the wrong order."], "caution": "The crystal's structure or ground state is in some doubt; see the notes after the results.", "structure": {"cell": {"a": 8.955, "b": 5.091, "c": 4.952}, "sites": [["Zr", "4c", 0, 0.2035, 0.25], ["Ag", "8g", 0.1716, 0.6925, 0.25]], "relaxed_in": "r²SCAN", "starting_structure": "a calculated one from the Alexandria database"}, "values": {"is_altermagnet": false, "largest_spin_moment_within_a_sphere_μB": 0.44}, "ground_state": {"method": "r²SCAN", "program": "dft", "energy_above_hull_meV_per_atom": 27, "magnetic_order": "antiferromagnetic"}, "notes_on_the_results": {"notes": ["In the calculated order, spins are parallel out to 5.09 Å, and opposed in all of the Zr–Zr pairs at 5.14 Å and in all at 6.89 Å. The real crystal's pattern can be another.", "It isn't an altermagnet, since a translation takes one spin's atoms to the other's, which makes the two spins' bands the same at every k-point. None of the orders that were searched is one.", "The remaining notes are on the crystal's structure and ground state.", "Another structure of this formula, one from Alexandria in space group P6/mmm, lies 7 meV per atom below the crystal."]}}